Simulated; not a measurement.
{"material": "amorphous Hf₆₅Zr₃₅ oxide", "family": "amorphous high-κ oxides", "design": {"base": "Hf", "second": "Zr", "second_percent": 35, "third": null, "third_percent": 0, "fourth": null, "fourth_percent": 0, "nitrogen": 0}, "nominal_atomic_percent": {"Hf": 21.67, "O": 66.67, "Zr": 11.67}, "method": "One cell of this glass, which learned potentials quenched from the melt and DFT then relaxed. One cell's values scatter about the glass's. Springs kept the hot anions from pairing. So fast a quench leaves more disorder than a real glass has, and the composition may really crystallise or unmix. VASP then calculated the cells in r²SCAN+rVV10 at one k-point, without spin. A cell counts as relaxed if no force is over 0.15 eV/Å. A learned potential proposes how the ions follow a strain or a field, and directions in which it slides are pinned. That can leave one cell's modulus a fifth too high. The moduli are Voigt's averages, an upper bound. Neighbours are counted within 1.32 times the cation's usual distance to its three nearest anions, and their means are over the cations. The mean bond length averages each kind of bond's median. The formation energy is from the elements' crystals and molecules, whose runs had their own cutoff and k-meshes, with no correction. The electrons' responses are plain r²SCAN's. The spectrum is of independent electrons on a finer mesh, with the empty bands raised by HSE06's shift. Tauc's line is fitted where α is 30,000 to 200,000 per cm, and no gap is given where it ends well below the cells' lowest transitions. The index is at 633 nm, from ε∞ in a finite field, with that spectrum's dispersion.", "check_against_measurements": {"summary": "Against measurements on dense films and bulk glasses of oxides and oxynitrides, this method's mean error, and its root-mean-square error in a change, were: density 1% low and 5% (45 cases); Young's modulus 18% low and 21% (29 cases); index 1% high and 3% (34 cases); dielectric constant κ 3% low and 37% (76 cases); Tauc gap 13% low and 23% (31 cases, and 1 with no value). Over amorphous materials of all sorts, they were 1% high and 2% for 50 bond lengths, and 1% high and 13% for 53 coordination numbers. No formation energy or thermal conductivity was compared.", "properties": {"density": {"bar": "met", "least_change_taken_as_resolved": "12%"}, "Young's modulus": {"bar": "missed, with an error in a change of 21% (23% among films), against a bar of 11% and 64% for predicting no change", "least_change_taken_as_resolved": "26%"}, "refractive index": {"bar": "missed, with an error in a change of 4.1% among films, against a bar of 3.5% and 19% for predicting no change", "least_change_taken_as_resolved": "7%"}, "dielectric constant κ": {"bar": "missed, with an error in a change of 37% (45% among films), against a bar of 15% and 90% for predicting no change", "least_change_taken_as_resolved": "57%"}, "Tauc gap": {"bar": "missed, with an error in a change of 23%, against a bar of 9% and 39% for predicting no change", "least_change_taken_as_resolved": "26%"}, "mean bond length": {"bar": "missed, with an error in a change of 2.7% among films, against a bar of 2% and 22% for predicting no change", "least_change_taken_as_resolved": "4%"}, "mean coordination number": {"bar": "missed, with an error in a change of 13% (15% among films), against a bar of 10% and 69% for predicting no change", "least_change_taken_as_resolved": "17%"}}}, "known_limit": "In the comparison with measurements, five of nine films with much La or Zr had a calculated κ of 1.6 to 1.8 times the measured one, though two of LaLuO₃ had a third too little. So a rise in κ that comes from adding either may not be real.", "atoms_in_the_cell": {"Hf": 22, "O": 68, "Zr": 12}, "density_g_per_cm3": 8.029, "youngs_modulus_gpa": 160.806, "mean_coordination": 6.324, "mean_bond_length_angstrom": 2.111, "formation_energy_ev_per_atom": -3.705, "static_dielectric_constant": 21.162, "refractive_index": 2.13, "tauc_gap_ev": 5.325, "bulk_modulus_gpa": 129.348, "shear_modulus_gpa": 62.193, "electronic_dielectric_constant": 4.394, "hse06_gap_between_levels_at_gamma_ev": 5.056, "failures": [], "structure_from_the_learned_potential": {"cubic_cell_side_angstrom": 10.832, "positions_angstrom": {"Hf": [[0.567, 9.798, 0.782], [6.84, 3.125, 7.284], [1.311, 9.595, 4.569], [7.523, 3.169, 3.255], [1.089, 4.624, 9.966], [9.49, 0.966, 5.614], [9.853, 4.275, 6.982], [7.278, 8.721, 5.427], [3.167, 8.035, 10.041], [6.541, 5.524, 5.14], [4.373, 7.896, 7.131], [6.503, 8.858, 10.675], [2.789, 1.389, 10.008], [4.326, 3.209, 5.231], [8.65, 0.69, 8.979], [3.607, 4.185, 2.017], [1.057, 3.548, 4.462], [5.414, 0.027, 8.281], [2.293, 1.19, 2.538], [8.391, 3.87, 10.216], [10.114, 1.962, 1.182], [3.232, 6.731, 4.288]], "O": [[4.738, 4.854, 0.301], [4.916, 7.641, 0.295], [10.57, 10.792, 4.427], [10.035, 6.134, 2.777], [3.368, 8.791, 4.857], [9.063, 5.218, 8.87], [6.95, 5.257, 3.2], [10.826, 8.056, 8.68], [0.202, 2.425, 6.11], [5.567, 3.195, 2.244], [4.516, 5.121, 4.665], [7.18, 7.758, 1.665], [4.872, 9.019, 9.049], [1.395, 7.609, 3.585], [1.562, 10.117, 2.512], [5.568, 7.275, 5.572], [6.943, 1.151, 7.58], [2.439, 0.558, 4.543], [5.38, 9.672, 6.543], [2.538, 8.432, 8.012], [2.465, 3.361, 5.976], [4.529, 1.274, 5.736], [2.003, 5.181, 3.485], [7.562, 5.361, 0.469], [9.628, 0.095, 1.755], [2.123, 9.975, 10.066], [4.875, 3.719, 7.243], [6.511, 3.767, 9.219], [6.126, 9.429, 3.825], [1.255, 1.244, 8.566], [10.57, 4.878, 5.072], [0.524, 8.124, 5.835], [9.774, 0.003, 7.418], [0.763, 4.795, 7.942], [1.197, 1.096, 0.677], [7.132, 1.259, 2.791], [4.83, 0.79, 10.298], [2.91, 6.537, 6.29], [8.049, 6.822, 5.094], [8.179, 7.824, 10.184], [10.013, 6.395, 6.815], [4.914, 6.444, 8.376], [1.503, 10.409, 6.551], [1.92, 7.981, 0.773], [4.273, 0.34, 2.649], [4.131, 6.229, 2.478], [8.807, 2.628, 4.695], [10.249, 8.313, 1.364], [10.501, 3.263, 10.43], [7.806, 8.351, 7.324], [6.641, 10.288, 1.195], [3.427, 2.241, 1.068], [1.993, 4.795, 0.978], [10.648, 5.953, 0.174], [8.852, 2.72, 8.052], [3.102, 2.888, 3.548], [2.384, 6.242, 9.382], [3.665, 1.012, 8.129], [8.355, 1.83, 10.621], [2.819, 3.417, 9.504], [8.844, 3.41, 1.757], [6.371, 3.351, 5.129], [7.897, 10.686, 5.071], [7.134, 10.286, 9.364], [8.925, 8.672, 3.933], [7.817, 4.757, 6.603], [0.566, 2.41, 2.853], [10.195, 10.497, 9.955]], "Zr": [[5.49, 1.266, 1.391], [5.91, 6.147, 1.48], [8.966, 6.826, 1.142], [1.049, 6.472, 1.857], [4.532, 4.641, 9.112], [4.553, 10.431, 4.603], [8.968, 7.25, 8.413], [1.226, 6.818, 7.431], [7.998, 10.189, 2.859], [2.187, 1.443, 6.739], [10.026, 6.983, 4.687], [0.704, 10.018, 8.368]]}}, "structure_relaxed_by_dft": {"cubic_cell_side_angstrom": 10.811, "positions_angstrom": {"Hf": [[0.571, 9.765, 0.78], [6.831, 3.11, 7.257], [1.293, 9.59, 4.562], [7.523, 3.193, 3.248], [1.073, 4.606, 9.941], [9.462, 0.989, 5.633], [9.825, 4.261, 6.946], [7.268, 8.71, 5.42], [3.163, 8.009, 10.026], [6.528, 5.532, 5.136], [4.375, 7.885, 7.132], [6.5, 8.845, 10.656], [2.785, 1.371, 9.988], [4.324, 3.218, 5.195], [8.646, 0.686, 8.954], [3.588, 4.181, 2.005], [1.06, 3.531, 4.447], [5.415, 0.025, 8.274], [2.294, 1.185, 2.528], [8.369, 3.865, 10.22], [10.108, 1.947, 1.155], [3.207, 6.724, 4.273]], "O": [[4.719, 4.839, 0.306], [4.9, 7.631, 0.298], [10.541, 10.804, 4.43], [9.996, 6.099, 2.791], [3.342, 8.779, 4.798], [9.043, 5.178, 8.851], [6.942, 5.267, 3.19], [10.799, 8.022, 8.682], [0.222, 2.413, 6.085], [5.551, 3.2, 2.271], [4.507, 5.128, 4.641], [7.154, 7.756, 1.666], [4.874, 8.994, 9.03], [1.324, 7.584, 3.61], [1.566, 10.087, 2.508], [5.555, 7.274, 5.566], [6.938, 1.134, 7.551], [2.426, 0.571, 4.53], [5.346, 9.665, 6.529], [2.538, 8.413, 8.008], [2.471, 3.371, 5.959], [4.517, 1.289, 5.719], [2.001, 5.169, 3.469], [7.524, 5.359, 0.455], [9.632, 0.078, 1.745], [2.131, 9.946, 10.051], [4.876, 3.73, 7.213], [6.502, 3.725, 9.204], [6.118, 9.412, 3.825], [1.259, 1.226, 8.547], [10.593, 4.891, 5.072], [0.523, 8.133, 5.861], [9.767, 10.781, 7.397], [0.743, 4.779, 7.925], [1.205, 1.084, 0.668], [7.14, 1.279, 2.797], [4.823, 0.771, 10.283], [2.909, 6.535, 6.274], [8.033, 6.818, 5.09], [8.165, 7.806, 10.172], [9.987, 6.388, 6.802], [4.899, 6.429, 8.382], [1.537, 10.384, 6.537], [1.915, 7.948, 0.773], [4.271, 0.359, 2.651], [4.105, 6.231, 2.471], [8.806, 2.682, 4.714], [10.241, 8.268, 1.363], [10.483, 3.216, 10.374], [7.757, 8.335, 7.328], [6.638, 10.277, 1.203], [3.426, 2.243, 1.058], [1.975, 4.783, 0.969], [10.592, 5.901, 0.182], [8.85, 2.675, 7.973], [3.082, 2.883, 3.537], [2.365, 6.218, 9.358], [3.675, 1.016, 8.117], [8.322, 1.818, 10.599], [2.804, 3.4, 9.479], [8.829, 3.414, 1.724], [6.372, 3.363, 5.114], [7.889, 10.677, 5.057], [7.132, 10.266, 9.354], [8.923, 8.664, 3.934], [7.797, 4.766, 6.612], [0.561, 2.401, 2.829], [10.185, 10.489, 9.939]], "Zr": [[5.5, 1.272, 1.387], [5.881, 6.147, 1.478], [8.931, 6.802, 1.172], [1.024, 6.453, 1.854], [4.516, 4.609, 9.093], [4.54, 10.416, 4.591], [8.934, 7.216, 8.4], [1.224, 6.794, 7.42], [7.999, 10.185, 2.862], [2.201, 1.449, 6.723], [10.026, 6.979, 4.689], [0.711, 9.98, 8.339]]}}, "run_times": ["melt and quench on the learned potential PET-MAD-S 1.6 (with VASP's single points, to correct its pressure), 4 runs (99 to 102 atoms): 3,514 to 11,478 s each on 4 vCPUs (AMD EPYC, Intel Xeon).", "r²SCAN+rVV10 relaxation in VASP, 6 runs (99 to 102 atoms): 287 to 1,282 s each on 16 vCPUs (AMD EPYC, Intel Xeon).", "r²SCAN response to a field in VASP, 4 runs (99 to 102 atoms): 1,493 to 4,545 s each on 16 vCPUs (AMD EPYC).", "r²SCAN+rVV10 force constants in VASP, 4 runs (99 to 102 atoms): 484 to 975 s each on 16 vCPUs (AMD EPYC).", "r²SCAN+rVV10 elastic constants in VASP, 6 runs (99 to 102 atoms): 847 to 1,384 s each on 16 vCPUs (AMD EPYC, Intel Xeon).", "HSE06 levels in VASP, 4 runs (99 to 102 atoms): 182 to 321 s each on 16 vCPUs (AMD EPYC, Intel Xeon).", "r²SCAN optical spectrum in VASP, 4 runs (99 to 102 atoms): 515 to 1,828 s each on 16 vCPUs (AMD EPYC, Intel Xeon).", "melt and quench on the learned potential PET-MAD-S 1.6, 2 runs (102 atoms): 6,699 to 7,429 s each on 4 vCPUs (AMD EPYC)."]}